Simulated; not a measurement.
{"formula": "SrCa2F6", "space_group": "I4/mmm", "property": "large polarons", "method": {"name": "r²SCAN, by Fröhlich's model and Feynman's solution of it, from the band masses, the Born charges and the vibrations at Γ", "program": "dft", "known_error": "In our tests on six simple semiconductors and halides, the electrons' coupling lay within 20% of the value that follows from measurements in five (listed by Devreese, arXiv:cond-mat/0004497) and was half of it in CuCl (whose measured phonon we took from memory), and holes, edges of d or f bands and compounds of Pb, Bi or Po weren't tested."}, "notes": ["Masses are in electron masses, at the polar phonons' energy from each band edge, and α is the Fröhlich coupling. The model leaves out short-range forces, which can trap a carrier whatever its α.", "Here k is in the reciprocal vectors of the cell that is given.", "The remaining notes are on the crystal's structure and ground state.", "The gap of a halide in r²SCAN is typically 25 to 35% too narrow, by our tests."], "caution": "Some of these results are doubtful; see the notes after them.", "structure": {"cell": {"a": 3.923, "c": 16.751}, "sites": [["Sr", "2a", 0, 0, 0], ["Ca", "4e", 0, 0, 0.3302], ["F", "4d", 0, 0.5, 0.25], ["F", "8g", 0, 0.5, 0.0892]], "relaxed_in": "r²SCAN", "starting_structure": "a calculated one from the Alexandria database"}, "values": {"electron_frohlich_coupling": 3.89, "electron_polaron_binding_meV": 225, "electron_polaron_mass_m_e": 1.5, "hole_frohlich_coupling": null, "hole_polaron_binding_meV": null, "hole_polaron_mass_m_e": null, "mean_longitudinal_polar_phonon_meV": 55}, "ground_state": {"method": "r²SCAN", "program": "dft", "energy_above_hull_meV_per_atom": 14, "magnetic_order": "none"}, "notes_on_the_results": {"notes": ["ε∞ is 2.18 and ε₀ is 7.23, and 1/ε∞ − 1/ε₀, as a mean over directions, is 0.320. The longitudinal polar modes that screen most lie at about 55 meV.", "Electrons, at Γ: the conductivity mass is 0.60, and α uses ⟨√m⟩² = 0.60. Summed over the polar modes, α is 3.89, and with a mean phonon of 55 meV the length √(ħ/2mω) is 10.8 Å. The polaron is bound by 225 meV, and its mass is 1.5.", "Holes, at the zone-boundary point k = (0.5, 0.5, 0): the conductivity mass is 2.7, and α uses ⟨√m⟩² = 3.8. Summed over the polar modes, α is 9.86, and with a mean phonon of 55 meV the length √(ħ/2mω) is 4.3 Å. The polaron is bound by 724 meV, and its mass is 3100. With the band's anisotropy, the coupling is taken to add to the polaron's mass as α = 16.38 would in a round band. By direction and band, the masses run from about 0.92 to 18 or more, so one mass stands for them only roughly. The polaron's binding and mass are unsure, since so strongly coupled a carrier may well trap itself and hop, which a large polaron's model doesn't describe. None of these numbers for the holes counts as a value, since in r²SCAN another valley at the zone-boundary point k = (0, 0, 1), or a flat stretch of the band, lies within 0.05 eV of their edge, and the model leaves that out."]}, "run_times": {"this_property": ["r²SCAN DFPT Γ-point phonons, permittivity and Born charges with their ground state (9 atoms, 64 k-points, further k-points of its own for the field's response): 30 s on 4 vCPUs (AMD EPYC).", "r²SCAN single point with band energies, 5 runs (9 atoms, 64 k-points): from 4 s (bands at 10 k-points) to 10 s (bands at 49 k-points) on 4 vCPUs (AMD EPYC), summing to 33 s.", "Together these used 4.2 vCPU-minutes."]}}